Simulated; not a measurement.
{"formula": "InAm2SbO7", "space_group": "Imma", "property": "magnetic ground state among collinear orders", "method": {"name": "r²SCAN", "program": "dft", "known_error": "On compounds of Ce, Yb and the actinides in our tests, it told rightly whether a magnet has a net moment or is an antiferromagnet in 29 of 41, and gave moments to 30 of 43 that have no magnetic order."}, "notes": ["The moments are spins alone, and a site's is that within a sphere whose radius is about 0.4 of its atom's shortest bond.", "A label such as Am1 counts that element's sites, in the structure's order.", "The values with spin–orbit coupling rest on a further run, with no atom moved and the spins started along c. All the others leave it out.", "Nearly all the compounds of Am from which the hull is built are copies of like elements' compounds, so a missing competing phase is likelier than usual.", "A partly filled 5f shell has several states in r²SCAN, and a calculation can end in one that is up to 0.1 eV per atom above the lowest, with another gap and another ranking of the magnetic orders. In our tests against measurement, r²SCAN bound trivalent americium too weakly, by about 0.8 eV for each Am atom, and tetravalent by 0.4. So it can make americium divalent where it really isn't.", "The moments on americium are the spins alone, without the orbital moment. In trivalent americium, the usual kind, the orbital moment cancels the spin, so americium may really have no moment.", "r²SCAN puts the filled 5f levels of americium too high and the empty ones too low, so the real gap may be much wider than r²SCAN's, as it was by 1.5 to 2 eV in our tests of three dioxides.", "The ground state's two gaps alone don't show whether spin–orbit coupling has inverted the bands."], "caution": "Some of these results are doubtful; see the notes after them.", "values": {"magnetic_order": "ferromagnetic", "kind_of_order_is_decided_in_this_method": true, "net_moment_μB_per_formula_unit": 12.0, "magnetisation_T": 0.94, "site_moments_μB": {"Am1": 5.43, "Am2": 5.37, "O1": -0.04, "O3": -0.08}, "with_spin_orbit": {"sizes_of_spin_moments_μB": {"Am": 5.23}, "net_spin_moment_μB_per_formula_unit": 11.7}, "without_it_on_the_same_k_points": {"sizes_of_spin_moments_μB": {"Am": 5.4}, "net_spin_moment_μB_per_formula_unit": 12.0}, "list_of_orders": [{"order": "parallel spins", "energy_meV_per_magnetic_atom": 0}, {"order": "spins opposed in none of the Am2–Am2 pairs at 3.70 Å, 1/4 of the Am1–Am2 pairs at 3.75 Å and half of the Am1–Am1 pairs at 3.79 Å", "energy_meV_per_magnetic_atom": 3.7}, {"order": "spins opposed in none of the Am2–Am2 pairs at 3.70 Å, half of the Am1–Am2 pairs at 3.75 Å and none of the Am1–Am1 pairs at 3.79 Å", "energy_meV_per_magnetic_atom": 6.6}, {"order": "spins opposed in all of the Am2–Am2 pairs at 3.70 Å, half of the Am1–Am2 pairs at 3.75 Å and none of the Am1–Am1 pairs at 3.79 Å", "energy_meV_per_magnetic_atom": 12.3}]}, "structure": {"cell": {"a": 7.402, "b": 7.589, "c": 10.595}, "sites": [["In", "4c", 0.25, 0.25, 0.25], ["Am", "4a", 0, 0, 0], ["Am", "4d", 0.25, 0.25, 0.75], ["Sb", "4b", 0, 0, 0.5], ["O", "4e", 0, 0.25, 0.1474], ["O", "4e", 0, 0.25, 0.565], ["O", "4e", 0, 0.25, 0.8721], ["O", "16j", 0.1974, 0.0287, 0.376]], "relaxed_in": "r²SCAN", "starting_structure": "a guess, made by putting other elements into another crystal's structure, with its cell estimated from like compounds, by learned potentials and a fit to DFT's volumes"}, "ground_state": {"method": "r²SCAN", "program": "dft", "energy_above_hull_meV_per_atom": 0}, "notes_on_the_results": {"notes": ["By their coarse meshes of k-points, the list's energies can be several meV off.", "This is the lowest state found from 12 collinear starts. The list's distances and energies, per Am, are from rougher runs with fewer k-points, on the structure relaxed from parallel spins. With the full k-points, and relaxed only where that promised a gain, the best other state lies 3.7 meV per Am higher. The list leaves out further states, from +6.7 up."]}}